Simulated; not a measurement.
{"property": "adsorption energy", "adsorbate": "Cr(CO)6", "adsorbate_name": "hexacarbonylchromium", "adsorbate_formula": "C6CrO6", "surface": "TiN(111), with a full layer of NH in the places of the next N", "series": ["Adsorption of the metal carbonyls on TiN(111), with a full layer of NH in the places of the next N, changing the metal"], "definition": "The energy of the slab with one adsorbate, less those of the relaxed clean slab and the free adsorbate, so that a negative one means binding. It has no zero-point, thermal or spin–orbit term.", "method": "Plane-wave PAW DFT, with a dipole correction and Gaussian smearing of 0.2 eV, extrapolated to none. r²SCAN+rVV10 relaxed the slabs at a cutoff of 570 eV with a shifted 2×2 mesh, and their energies are single points with a shifted 3×3 mesh. rev-vdW-DF2 and vdW-DF2 each relaxed the lowest structure and its references again, with no search of its own (so a looser form may be lower in it) and with the slab scaled to its own lattice, at 510 eV (570 for vdW-DF2). The free adsorbate is in a box, at Γ with 0.01 eV of smearing, relaxed from a conformer that the learned potential OrbMol chose. The DFT code's cutoffs are the middle of a smooth edge, and its single points have its search for lower electronic states. The slab's runs have no spin, and that with the adsorbate was tested for a magnetic state.", "slab": "The slab was cut from the bulk crystal, with 7 atomic layers, of which 4 are Ti. The lowest 3 are held at the bulk's places. A held layer of O covers its back. Its cell has 48 Ti, 48 N, 12 H and 12 O, and one adsorbate on one side, which is 1.08 per nm².", "search": "The learned potential PET-MAD with D3 and another learned potential proposed poses from 240 starts and 64 further moves. DFT took a few steps in 10 trials, and went on to relax 4. The search was for the whole molecule, and didn't look for its reactions, whose products may lie much lower. Starts were put in contact, so a barrier may lie between the gas and a structure here.", "known_errors": "This sort of face wasn't checked against measurements. On others r²SCAN+rVV10 mostly bound small adsorbates too strongly, with mean errors of 23% for atoms, radicals and CO on bare metals, 31% for other molecules there and 41% on bare conducting compounds. Against the RPA on its own structures, on Cu, Ru, Mo and TiN, r²SCAN+rVV10 bound molecules more strongly by 0.42 eV on average (44%, in 38 cases), and atoms and radicals by 0.45 eV (12%, in 17). rev-vdW-DF2 did so by 21% and 13%. In 70 random cases, two searches that were at least as thorough as this one differed by over 0.05 eV in five (by up to 1.2 eV, or about 50%), and in a sixth only one of them found a minimum with the molecule whole. So a lower structure is missed in a few per cent or more. In 25 cases, 1.3 to 2 times the area moved the energy by 0.02 eV on average (1%), and 0.19 at most. On ten metallic faces two more held layers moved CO's and O's energies by 0.06 eV on average (2%), and by 0.13 at most.", "notes": ["The full, ordered layer is an idealised ending."], "adsorption_energy_eV": {"r²SCAN+rVV10": -0.42, "rev-vdW-DF2": -0.33, "vdW-DF2": -0.39}, "agreement": "The 3 functionals agree on the sign. They span 0.09 eV, or 21% of r²SCAN+rVV10's value.", "in_r²SCAN+rVV10": {"geometry": {"about": "A bond here is a distance within 0.4 Å of the sum of two covalent radii, or 0.3 Å with H.", "binding": "No atom of it is within bonding distance of the surface, and it has no ordinary hydrogen bond.", "pair_that_comes_nearest_to_a_bond_ang": {"adsorbate O to surface H": 2.47}, "height_of_its_lowest_O_over_the_outermost_N_ang": 2.99, "largest_move_in_the_slab_but_for_H_ang": {"N": 0.01}, "shortest_distance_to_its_periodic_images_ang": 6.3}, "parts_of_the_energy_eV": {"straining_the_slab": 0.0, "straining_the_adsorbate": 0.01, "between_its_periodic_images_without_the_slab": -0.01, "joining_the_two_in_those_shapes": -0.42}, "rVV10's_term_within_the_whole_eV": -0.35, "bader_charges_e": {"net_on_the_adsorbate's_atoms": -0.06}, "dipole_of_the_free_adsorbate_debye": 0.0, "work_function_clean_and_covered_eV": [2.49, 2.69], "other_relaxed_structures": [{"binding": "No atom of it is within bonding distance of the surface, and it has no ordinary hydrogen bond.", "energy_from_the_same_zero_eV": -0.39}], "structure": {"about": "In Å, from the slab's nearest atom, with z along the outward normal.", "cell_ang": [[10.347, 0.0, 0.0], [-5.174, 8.961, 0.0], [0.0, 0.0, 31.0]], "adsorbate": ["Cr -0.04 3.00 3.63", "C -0.82 4.34 4.72", "O -1.28 5.14 5.38", "C -1.61 3.00 2.57", "O -2.59 3.01 1.98", "C 0.75 1.64 2.57", "O 1.25 0.79 1.98", "C -0.82 1.66 4.72", "O -1.29 0.85 5.37", "C 0.75 4.36 2.57", "O 1.24 5.21 1.98", "C 1.50 3.00 4.73", "O 2.43 2.99 5.39"], "nearest_atoms_of_the_slab": ["H 0.00 0.00 0.00", "H -2.64 1.52 0.00", "H 0.00 6.02 0.00", "H -2.63 4.50 0.00", "H 2.58 4.53 0.00", "H 2.58 1.49 0.00", "H -0.02 3.01 0.01", "H -5.17 3.01 0.00", "H 2.56 -1.46 0.00", "H 2.56 7.48 0.00", "N -0.01 0.03 -1.01", "N -2.60 1.53 -1.01", "N -0.01 6.01 -1.01", "N -2.60 4.52 -1.01", "N 2.58 4.52 -1.01", "N 2.58 1.53 -1.01", "N -0.01 3.02 -1.00"]}}, "as_the_other_functionals_relaxed_it": {"rev-vdW-DF2": {"lattice_longer_by_percent": 0.1, "distance_from_its_O_to_H_ang": 2.49}, "vdW-DF2": {"lattice_longer_by_percent": 2.5, "distance_from_its_O_to_H_ang": 2.53}}, "orbital_levels_from_the_vacuum_eV": {"about": "An empty level within 1.2 eV of the vacuum is left out.", "r²SCAN+rVV10": {"free_adsorbate": {"highest_filled": -6.6, "lowest_empty": -2.26}}}, "runs_below": "They are those on the slab with its adsorbate, and any that ran out of memory. The references' had like inputs, and are left out with their warnings. The first steps were stopped after six on purpose, which the DFT code can call a failure.", "run_times": ["relaxations with a learned potential, and not DFT (133 atoms): 47 s on one shared H100.", "search for poses with the learned potential PET-MAD-S 1.6.0 and D3 (133 atoms): 1,250 s on 16 vCPUs (Intel Xeon).", "r²SCAN+rVV10 first steps from several poses in the DFT code, 3 runs (133 atoms): 658 to 1,100 s each on 8 vCPUs (AMD EPYC, Intel Xeon).", "r²SCAN+rVV10 relaxation, 4 runs (133 atoms): 127 to 2,125 s each on 8 vCPUs (AMD EPYC, Intel Xeon).", "r²SCAN+rVV10 single point (133 atoms): 3,496 s on 16 vCPUs (Intel Xeon).", "r²SCAN+rVV10 single point, 3 runs (133 atoms): 463 to 2,225 s each on 8 vCPUs (AMD EPYC, Intel Xeon).", "run in the DFT code that needed more memory: 398 s on 8 vCPUs (AMD EPYC).", "rev-vdW-DF2 relaxation (133 atoms): 608 s on 8 vCPUs (Intel Xeon).", "rev-vdW-DF2 single point (133 atoms): 174 s on 8 vCPUs (AMD EPYC).", "vdW-DF2 relaxation (133 atoms): 770 s on 8 vCPUs (AMD EPYC).", "vdW-DF2 single point (133 atoms): 185 s on 16 vCPUs (AMD EPYC)."]}